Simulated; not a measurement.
{"property": "migration barrier, by several methods", "host": "Si2N2O", "host_structure": "orthorhombic", "defect": "interstitial Ni", "charge": 0, "unpaired_electrons": 0, "definition": "The highest point of the lowest path that was found on which the guest can travel without end in at least one direction, counted from the defect's lowest form (a form is a relaxed local minimum), at a fixed charge and spin. As for diffusion in equilibrium, the path needn't pass through that form, though a guest that starts there has to get out of it first. The guest may take a host atom's site while that atom stays beside it (within 3.3 Å for the lowest form, unless the path has a lower one, and about 4.7 Å on the way, or 0.3 Å more in the larger cell). It leaves out the energy to form the defect, and any trapping at others. That path is r²SCAN's, for travel along [0 0 1]. A rough first look in r²SCAN tried the charges +2, +1 and 0. This one was taken as the lowest of those over part of the gap. It needn't be the stable one at a given Fermi level.", "in_every_method": "The structures are r²SCAN's, in fixed supercells on the host's r²SCAN lattice, and the other methods' values are at those. A method shares the doubts of those that it builds on. There is no zero-point, thermal or spin–orbit term, and the two functionals have no added dispersion term. The values are for supercells with no spin polarisation, and a state with opposite moments on two parts of the defect can be lower.", "check_against_measurements": "The only measured barriers of interstitials in oxides were of H, Li and He in TiO₂, SnO₂ and In₂O₃. The methods agreed far better with each other than with those. The search can miss a lower form or path, which no later method would mend, and a measured barrier can include trapping or be along a harder direction.", "methods": [{"method": "r²SCAN", "program": "dft", "how": "Plane-wave PAW DFT, on the host's r²SCAN lattice, with the supercell fixed and all atoms free. Forms were relaxed from many starts and joined by climbing-image elastic bands, in r²SCAN at 420 eV, in 80 sites with one mean-value k-point. The search then went on from its low forms and hops in 240 sites with the Γ point. In all it took 147 relaxations and 93 bands in r²SCAN. r²SCAN's barrier is from single points on the deciding structures, at 520 eV with one mean-value k-point. Those runs were made earlier, and aren't among the times below.", "known_error": "It missed 5 measured barriers in oxides by 0.42 eV on average (at worst 1.16 too low).", "barrier_eV": 0.66}, {"method": "HSE06", "program": "dft", "how": "r²SCAN's value, plus the change from r²SCAN to HSE06 in self-consistent single points, in 80 sites at 520 eV with one mean-value k-point.", "known_error": "It missed 5 measured barriers in oxides by 0.44 eV on average (at worst 1.17 too low).", "barrier_eV": 0.61}, {"method": "RPA+ on r²SCAN's orbitals", "program": "dft", "how": "r²SCAN's value, plus the change from r²SCAN to exact exchange with random-phase correlation and a local short-range correction, evaluated once on r²SCAN's orbitals. That is for the whole cell of 80 sites at 500 eV, without the cores' correlation, at the one k-point (½, ½, 0).", "known_error": "It missed 5 measured barriers in oxides by 0.47 eV on average (at worst 1.16 too low). Another k-point moved its change by up to 0.24 eV in a test with a small gap, and by 0.03 or less in four others.", "barrier_eV": 0.62, "each_run_with_its_scf": ["8.2 minutes on 32 vCPUs, with 16 GiB", "8.1 minutes on 32 vCPUs, with 16 GiB"]}, {"method": "RPA+ on HSE06's orbitals", "program": "dft", "how": "HSE06's value, plus the change from HSE06 to exact exchange with random-phase correlation and a local short-range correction, evaluated once on HSE06's orbitals. That is for the whole cell of 80 sites at 500 eV, without the cores' correlation, at the one k-point (½, ½, 0).", "known_error": "It missed 5 measured barriers in oxides by 0.47 eV on average (at worst 1.16 too low). Other k-points moved its change by up to 0.05 eV in five hops in Si and Ge.", "barrier_eV": 0.64, "each_run_with_its_scf": ["13.8 minutes on 32 vCPUs, with 25 GiB", "10.5 minutes on 32 vCPUs, with 25 GiB"]}, {"method": "CCSD(T) embedded in RPA+", "program": "dft", "how": "The value in RPA+ on HSE06's orbitals, plus the change when coupled cluster with singles, doubles and perturbative triples replaces it for 58 electrons on and around 1 Ni, 2 N, 3 O and 4 Si, in the same cell and at the same k-point. It keeps about 8 to 11 virtual natural orbitals for each occupied one, with an MP2 correction for more. The rest of the crystal stays in RPA+.", "known_error": "It missed 5 measured barriers in oxides by 0.46 eV on average (at worst 1.13 too low). A larger region or more virtual orbitals moved it by up to 0.03 eV in five simple closed-shell hops.", "barrier_eV": 0.61, "each_run_with_its_scf_and_rpa": ["26.6 minutes on 32 vCPUs, with 36 GiB", "27.9 minutes on 32 vCPUs, with 35 GiB"]}], "warnings_in_those_runs": {"correlation_precision": "With these settings, the correlated method runs partly below double precision."}, "structures": {"about": "r²SCAN's places in the smaller cell, in Å, of the atoms near the change, at the minimum and then at the saddle, where like atoms are paired by nearness. The saddle needn't lie beside the minimum, so the arrows needn't show a single hop, and an atom's periodic image may be nearer to the guest than the place that is shown. A star marks CCSD(T)'s region.", "unit_cell_ang": [[8.884, 0.0, 0.0], [0.0, 5.501, 0.0], [0.0, 0.0, 4.856]], "supercell_ang": [[8.884, -5.501, 0.0], [8.884, 5.501, 0.0], [0.0, -5.501, 9.712]], "atoms": ["Ni* 0.00 0.00 0.00 → 0.25 -1.18 -1.36", "N* 1.49 0.55 -1.13 → 1.58 0.61 -1.07", "O* -0.41 -0.04 1.91 → -0.37 0.10 1.83", "O* -0.38 -3.09 -0.59 → -0.39 -3.07 -0.61", "N* 2.13 -2.19 -1.11 → 2.17 -2.21 -1.09", "O* -0.39 0.11 -3.10 → -0.40 0.10 -3.05", "Si* 1.18 0.42 -2.83 → 1.21 0.36 -2.76", "Si* 1.11 2.09 -0.31 → 1.18 2.11 -0.33", "Si* 1.21 0.41 2.01 → 1.20 0.43 2.09", "Si* 2.47 -0.68 -0.33 → 2.47 -0.67 -0.32", "N -2.26 0.57 -1.09 → -2.34 0.59 -1.11", "Si 1.20 -3.43 -0.35 → 1.21 -3.43 -0.33", "O -0.40 2.64 -0.67 → -0.39 2.43 -0.59", "N 2.27 -0.82 1.38 → 2.15 -0.81 1.37", "N 1.55 1.98 1.35 → 1.56 1.95 1.34", "Si -1.92 2.13 -0.35 → -1.96 2.10 -0.35", "Si 2.48 -2.34 -2.79 → 2.50 -2.32 -2.79", "Si -1.98 0.43 2.10 → -1.94 0.43 2.08", "N 2.11 -0.82 -3.54 → 2.20 -0.80 -3.56", "Si -1.95 0.44 -2.79 → -1.98 0.44 -2.78", "N -2.26 1.96 1.34 → -2.32 1.94 1.33", "N -2.91 -0.79 1.33 → -2.87 -0.81 1.33"]}, "run_times": ["r²SCAN single point, in the DFT code, 2 runs (81 atoms): 9 to 10 s each on 16 vCPUs (AMD EPYC).", "HSE06 single point, in the DFT code, 2 runs (81 atoms): 28 to 29 s each on 16 vCPUs (AMD EPYC).", "RPA+ single point on r²SCAN's orbitals, in the DFT code, 2 runs (81 atoms): 485 to 493 s each on 32 vCPUs (AMD EPYC).", "RPA+ single point on HSE06's orbitals, in the DFT code, 2 runs (81 atoms): 633 to 827 s each on 32 vCPUs (AMD EPYC).", "CCSD(T) within RPA+ single point on HSE06's orbitals, in the DFT code, 2 runs (81 atoms): 1,598 to 1,673 s each on 32 vCPUs (AMD EPYC)."]}